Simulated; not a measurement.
{"formula": "Sr2Rh3AuBi4", "space_group": "P-4m2", "property": "optical response and colour of a metal", "method": {"name": "r²SCAN+rVV10", "program": "dft", "known_error": "In our tests on 21 metals, its reflectance near 633 nm missed the measured one by 4 percentage points in the median, but by 19 to 28 in copper, TiN and AuAl₂, and in an earlier test by 38 in VN."}, "notes": ["The spectrum is that of independent particles, without local fields or spin–orbit coupling. The free electrons' damping isn't calculated, but taken as 0.1 eV. The transitions between bands are smeared by 0.1 eV, and their lifetimes, which would smooth peaks and dips, are left out.", "A reflectance is a flat surface's at normal incidence, and the colour is that of its mirror reflection in daylight. They and ε are means over polarisations. The film is free-standing and has that mean ε, and the sunlight is AM1.5G. The sphere is far smaller than the wavelength, and a value for a range is a mean over photon energy. The dip is the lowest clear local minimum from 390 to 750 nm, and its place is only rough.", "The lowest plasmon is taken as the first energy at which ε₁ rises through zero with an ε₂ under 2, or under 5 if that zero is sharp. The strongest peak of energy loss can lie far higher. Over 8 eV ε₁ often grazes zero, so the plasmon can be many eV wide, and another zero could have counted. Its energy hasn't been tested against measurement."], "structure": {"cell": {"a": 4.836, "c": 10.541}, "sites": [["Sr", "2g", 0, 0.5, 0.2447], ["Rh", "1a", 0, 0, 0], ["Rh", "2g", 0, 0.5, 0.617], ["Au", "1b", 0.5, 0.5, 0], ["Bi", "1c", 0.5, 0.5, 0.5], ["Bi", "1d", 0, 0, 0.5], ["Bi", "2g", 0, 0.5, 0.8676]], "relaxed_in": "r²SCAN+rVV10", "starting_structure": "a calculated one from the Alexandria database"}, "values": {"unscreened_plasma_energy_of_free_electrons_eV": 3.86, "least_unscreened_plasma_energy_over_polarisations_eV": 2.14, "polarisation_of_plasmon_and_onset": "across c", "lowest_plasmon_eV": 11.71, "interband_onset_eV": null, "reflectance_percent": {"450 nm": 31, "550 nm": 49, "633 nm": 53, "650 nm": 53}, "permittivity_at_633_nm": {"ε1": -3.7, "ε2": 12}, "dip_in_reflectance": {"wavelength_nm": 440, "reflectance_percent": 30}, "interband_ε2": {"0.5 eV": 56, "0.75 eV": 44, "1 eV": 30, "1.25 eV": 22, "1.5 eV": 16, "2 eV": 11, "3 eV": 7.3, "5 eV": 7.6}, "plasmonic_quality_−ε1/ε2_at_633_nm": 0.32, "colour_CIELAB": {"L*": 75, "a*": -2, "b*": 19, "C*": 20}, "sunlight_absorbed_by_an_opaque_piece_percent": 43, "daylight_through_a_10_nm_film_percent": 42, "width_of_hyperbolic_range_eV": 0.0, "absorption_of_a_small_sphere_in_water_um2_per_um3": {"400 to 700 nm": 25, "700 to 1350 nm": 7.2}, "mean_interband_ε2_from_800_to_2500_nm": 32}, "ground_state": {"method": "r²SCAN+rVV10", "program": "dft", "energy_above_hull_meV_per_atom": 92, "magnetic_order": "none"}, "notes_on_the_results": {"notes": ["The free electrons' plasma energy is 3.86 eV (4.5 across c and 2.1 along c). The plasmon is given for light polarised across c, where the crystal conducts best. That polarisation's ε₁ first rises through zero at 2.54 eV, but with an ε₂ of 7.2 that is too damped to count as a plasmon. The lowest zero that is sharp, or has little loss, is the plasmon at 11.71 eV.", "Up to 8 eV, the mean ε₂ of the transitions between bands has a local peak of 10 at 3.6 eV. For light polarised across c, the ε₂ of the transitions between bands is already over 1 at 0.3 eV, the lowest energy that is looked at, so no onset is given. A clear window, in which it stays under 1 just above the plasmon, is looked for only where the plasmon lies under 5 eV.", "At 633 nm, depending on the polarisation, it reflects 50% across c and 57% along c, a contrast of 7 points.", "Between 0.5 and 5 eV, a small sphere of it in water absorbs with its most prominent peak at 2.48 eV, where its cross-section for each volume is 36 μm² per μm³ and ε is −2.3 + 5.6i for the polarisation that absorbs most. By 5 eV that cross-section has risen further, to 61. The sphere's plasmon needs ε₁ near −3.5 and a small ε₂.", "From 5.06 eV to 6.32 eV, ε₁ is negative for one polarisation and positive for another, and that is the widest of several such stretches. But to count as hyperbolic it has to be larger in size than ε₂ in both, and no such range is 0.05 eV wide. Within that stretch it comes nearest at 6.06 eV, where ε is −1.8 + 6.8i across c and 1.8 + 6.8i along c."]}, "run_times": {"this_property": ["r²SCAN+rVV10 single point with independent-particle optics (10 atoms, 256 k-points, 128-point k-mesh for the optics, 172 bands, k·p interpolation between the k-points): 4.3 min on 4 vCPUs (AMD EPYC)."]}}